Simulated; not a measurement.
{"formula": "LaPd3B", "space_group": "P4mm", "property": "optical response and colour of a metal", "method": {"name": "r²SCAN", "program": "dft", "known_error": "In our tests on 21 metals, its reflectance near 633 nm missed the measured one by 4 percentage points in the median, but by 19 to 28 in copper, TiN and AuAl₂, and in an earlier test by 38 in VN."}, "notes": ["The spectrum is that of independent particles, without local fields or spin–orbit coupling. The free electrons' damping isn't calculated, but taken as 0.1 eV. The transitions between bands are smeared by 0.1 eV, and their lifetimes, which would smooth peaks and dips, are left out.", "A reflectance is a flat surface's at normal incidence, and the colour is that of its mirror reflection in daylight. They and ε are means over polarisations. The film is free-standing and has that mean ε, and the sunlight is AM1.5G. The sphere is far smaller than the wavelength, and a value for a range is a mean over photon energy.", "r²SCAN misplaces the f levels of La, so the transitions from or to them are unreliable.", "The lowest plasmon is taken as the first energy at which ε₁ rises through zero with an ε₂ under 2, or under 5 if that zero is sharp. The strongest peak of energy loss can lie far higher. Over 8 eV ε₁ often grazes zero, so the plasmon can be many eV wide, and another zero could have counted. Its energy hasn't been tested against measurement."], "structure": {"cell": {"a": 4.06, "c": 5.039}, "sites": [["La", "1a", 0, 0, 0], ["Pd", "1b", 0.5, 0.5, 0.1127], ["Pd", "2c", 0.5, 0, 0.508], ["B", "1b", 0.5, 0.5, 0.6817]], "relaxed_in": "r²SCAN", "starting_structure": "a calculated one from the Open Quantum Materials Database"}, "values": {"unscreened_plasma_energy_of_free_electrons_eV": 3.45, "least_unscreened_plasma_energy_over_polarisations_eV": 3.11, "polarisation_of_plasmon_and_onset": "across c", "lowest_plasmon_eV": 10.05, "interband_onset_eV": null, "reflectance_percent": {"450 nm": 49, "550 nm": 49, "633 nm": 56, "650 nm": 56}, "permittivity_at_633_nm": {"ε1": -0.56, "ε2": 19}, "interband_ε2": {"0.5 eV": 21, "0.75 eV": 32, "1 eV": 39, "1.25 eV": 33, "1.5 eV": 32, "2 eV": 18, "3 eV": 12, "5 eV": 7.7}, "plasmonic_quality_−ε1/ε2_at_633_nm": 0.03, "colour_CIELAB": {"L*": 76, "a*": 5, "b*": 2, "C*": 5}, "sunlight_absorbed_by_an_opaque_piece_percent": 44, "daylight_through_a_10_nm_film_percent": 27, "width_of_hyperbolic_range_eV": 0.0, "absorption_of_a_small_sphere_in_water_um2_per_um3": {"400 to 700 nm": 16, "700 to 1350 nm": 4.5}, "mean_interband_ε2_from_800_to_2500_nm": 33}, "ground_state": {"method": "r²SCAN", "program": "dft", "energy_above_hull_meV_per_atom": 48, "magnetic_order": "none"}, "notes_on_the_results": {"notes": ["The free electrons' plasma energy is 3.45 eV (3.6 across c and 3.1 along c). The plasmon is given for light polarised across c, where the crystal conducts best. That polarisation's ε₁ first rises through zero at 0.54 eV, but with an ε₂ of 40 that is too damped to count as a plasmon. The lowest zero that is sharp, or has little loss, is the plasmon at 10.05 eV.", "Up to 8 eV, the mean ε₂ of the transitions between bands has a local peak of 40 at 1.0 eV. For light polarised across c, the ε₂ of the transitions between bands is already over 1 at 0.3 eV, the lowest energy that is looked at, so no onset is given. A clear window, in which it stays under 1 just above the plasmon, is looked for only where the plasmon lies under 5 eV.", "At 633 nm, by axis, ε is 3.2 + 21i across c and −8.0 + 14i along c. Depending on the polarisation, it reflects 52% across c and 62% along c, a contrast of 10 points.", "The absorption of a small sphere of it in water has no strong, clear peak between 0.5 and 5 eV, but rises to 66 μm² per μm³ by 5 eV. The sphere's plasmon needs ε₁ near −3.5 and a small ε₂.", "From 2.50 eV to 3.45 eV, ε₁ is negative for one polarisation and positive for another, and that is the widest of several such stretches. But to count as hyperbolic it has to be larger in size than ε₂ in both, and no such range is 0.05 eV wide. Within that stretch it comes nearest at 2.76 eV, where ε is −2.8 + 15i across c and 1.9 + 10i along c."]}, "run_times": {"this_property": ["r²SCAN single point with independent-particle optics (5 atoms, 720 k-points, 180-point k-mesh for the optics, 88 bands, k·p interpolation between the k-points): 49 s on 4 vCPUs (AMD EPYC)."]}}